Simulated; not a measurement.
{"formula": "CdCoP2O7", "space_group": "P1", "property": "magnetic ordering temperature, exchange couplings and magnons", "method": {"name": "r²SCAN+U (U = 2.3 eV on Co) fit to collinear orders' energies, with a classical Monte Carlo", "program": "The DFT code and UppASD 6.0.2", "known_error": "On oxides and fluorides with a U it was mostly too low, and came within a quarter of the measured ordering temperature for 7 of 9 in our first test but only 1 of 11 in a second, where it gave 0.1 to 2 times the measured one, and it was far too high for a ferromagnetic iodide."}, "notes": ["The couplings are from the energies of collinear orders, with the relaxed crystal held. 17 runs were made, in cells of up to 44 atoms. The k-meshes have 20 to 40 points.", "The magnons are from linear spin-wave theory without anisotropy.", "The Curie–Weiss temperature is much rougher than an ordering temperature, and can have the wrong sign where couplings compete.", "A coupling's neighbours are the number of such pairs that an atom of its first site has, on average.", "With the same couplings, quantum spins S would have mean-field and Curie–Weiss temperatures (S + 1)/S times as large as these classical ones.", "With a U the couplings and magnons may still be too strong. Classical spins order too low, which can hide that in the temperature.", "The remaining notes are on the crystal's structure and ground state.", "In our tests on oxides, the gap in r²SCAN with a U missed measured ones by 0.5 eV on average, and was about as often too wide as too narrow.", "r²SCAN+U can choose the wrong magnetic order, or give one to a crystal that really has none.", "With a U, an order of the d orbitals can distort a crystal far more than it really does."], "values": {"neel_temperature_K": 5.2, "mean_field_temperature_K": 8.0, "curie_weiss_temperature_K": -7.9, "model_keeps_the_order": true, "magnon_bandwidth_meV": 1.4, "fastest_magnon_speed_km_per_s": 1.1, "slowest_magnon_speed_km_per_s": 0.2, "mean_spins_with_what_they_induce_μB": {"Co": 3.0}, "chief_couplings": [{"pair": "Co–Co", "distance_Å": 4.54, "neighbours": 2, "spins": "opposed", "J_meV": -0.06}, {"pair": "Co–Co", "distance_Å": 5.41, "neighbours": 2, "spins": "parallel", "J_meV": 0.01}, {"pair": "Co–Co", "distance_Å": 5.43, "neighbours": 2, "spins": "parallel", "J_meV": -0.01}, {"pair": "Co–Co", "distance_Å": 6.62, "neighbours": 2, "spins": "opposed", "J_meV": -0.52}, {"pair": "Co–Co", "distance_Å": 6.65, "neighbours": 2, "spins": "opposed", "J_meV": -0.42}, {"pair": "Co–Co", "distance_Å": 6.65, "neighbours": 2, "spins": "parallel", "J_meV": 0.01}, {"pair": "Co–Co", "distance_Å": 7.28, "neighbours": 2, "spins": "opposed", "J_meV": -0.02}]}, "structure": {"cell": {"a": 4.541, "b": 5.408, "c": 5.429, "alpha": 104.21, "beta": 96.91, "gamma": 97.08}, "sites": [["Cd", "1a", 0, 0, 0], ["Co", "1a", 0.994, 0.6149, 0.3856], ["P", "1a", 0.4075, 0.5109, 0.9202], ["P", "1a", 0.5837, 0.0827, 0.4943], ["O", "1a", 0.2095, 0.4094, 0.0946], ["O", "1a", 0.2422, 0.6493, 0.7494], ["O", "1a", 0.288, 0.9333, 0.3361], ["O", "1a", 0.4941, 0.249, 0.754], ["O", "1a", 0.7045, 0.6681, 0.0683], ["O", "1a", 0.7504, 0.2552, 0.3574], ["O", "1a", 0.7809, 0.9077, 0.5947]], "relaxed_in": "r²SCAN+U (U = 2.3 eV on Co)", "starting_structure": "a calculated one from the Open Quantum Materials Database"}, "ground_state": {"method": "r²SCAN+U", "program": "dft", "energy_above_hull_meV_per_atom": 1, "magnetic_order": "antiferromagnetic"}, "notes_on_the_results": {"notes": ["They are fitted to E = −Σ J e·e over pairs of unit vectors, so a positive J favours parallel spins. There are 7 couplings, out to 7.3 Å, which take in those of longer bonds. The fit misses the energies by 0.00 meV per spin, where those energies span 2.1 meV per spin.", "All of one atom's couplings add up to: Co +2.07 meV. In such a sum each counts as positive where it favours this order. In the model, parallel spins lie 2.1 meV per spin above this order, with the structure held.", "In the model this order is stable against every small turn, so no spiral, canting or other order lies lower.", "The remaining notes are on the crystal's structure and ground state.", "The crystal's structure is within 0.1 Å of space group C2.", "The crystal's relaxation began in space group C2 with 11 atoms in the primitive cell, and didn't keep that symmetry."]}, "run_times": {"this_property": ["r²SCAN+U single point, 17 runs (spin-polarised): from 23 s to 86 s (both of those: 44 atoms, 20 k-points) on 16 vCPUs, summing to 15 min.", "UppASD, classical Heisenberg Monte Carlo temperature scan with the model's ground state and spin waves (2 spins and 14 couplings per cell, supercells of some thousands of spins): 24 s on 16 vCPUs (AMD EPYC).", "Together these used 4.0 vCPU-hours."]}}